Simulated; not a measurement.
{"material": "A free film of α-PbO₂-type (Pbcn) TiO2 with (110) faces, 4 layers of cations thick, at its crystal's own lattice, with 2 × (HF taken up) on each face of the cell", "series": ["A free film of α-PbO₂-type (Pbcn) TiO2 with (110) faces, 4 layers of cations thick, at its crystal's own lattice, with both faces ended alike. What changes is the ending.", "A free film of a compound in the phase α-PbO₂-type (Pbcn) with (110) faces, 4 layers of cations thick, at its crystal's own lattice, with 2 × (HF taken up) on each face of the cell. What changes is the compound."], "method": "Plane-wave PAW DFT in VASP 6.6.1, with static nuclei and a 600 eV cutoff, on a neutral periodic film of Ti16O32F4H4 with 14 Å of vacuum and a dipole correction. It was cut from the crystal's r²SCAN+rVV10 structure (indexed on a cell of 4.535, 5.497 and 4.885 Å at 90.0°, 90.0° and 90.0°), with a face of 4.885 × 7.126 Å at 90.0°. Energies are on a 3×1 k-mesh that is shifted off Γ. Levels are on a 4×2 one with Γ, which can miss a band's edge, and so are HSE06's energies, as differences from r²SCAN+rVV10's. One-shot HSE06 is HSE06's energy and levels on r²SCAN+rVV10's orbitals, without self-consistency. There is no vibrational energy, substrate or electrode. The learned potential PET-MAD, with an electrostatic term of ours, relaxed 1058 arrangements of a face on 3 cuts of the crystal, with the inside held, and then 80 whole films. It also relaxed 3 starts made from the forms that like films take at another thickness or strain, in a smaller cell or in a like compound. With steps from PET-MAD, r²SCAN+rVV10 relaxed 3 structures, and this is the lowest that keeps the phase. The others ended +0.09 and +0.13 eV from it. No larger cell was searched, and no other phase unless this film or a like one fell into it. Every atom was free, with no symmetry. The other functionals' values are single points on that structure and on its crystal's. By our own marks, a film keeps its phase if at most a twentieth of its middle layers' bonds break, as few are new, and as vectors they lie within 0.35 Å of the crystal's on average. A bond that moves by over 1.2 Å counts as broken.", "known_errors": ["We have no measured energy for this sort of ending.", "The crystals' ionisation energies in HSE06, one-shot or self-consistent, against 9 from photoemission on oxides and GaN: 7% off on average (our mark is 10%), and 3 are too large in size; the changes between them are 71% off (mark 50%), and 24 of 27 go the right way. This missed our marks.", "A search with twice the effort, from another seed, found a lower form, by over 0.02 J/m², in 3 of 34 films with an ending or moved ions that keep their phase. The largest gain was 0.09 J/m², or 8% of their mean surface energy.", "The records give the forms so found, but a film with no such start may have missed as much.", "With hydrogen on the faces, the levels depend on which of several nearly tied arrangements is lowest. In 33 of our first 94 watered films with several forms, those within 0.1 eV of each other differed by over 0.5 eV in the vacuum's step, and by up to 1.9 eV, or 30% of an ionisation energy.", "In PBEsol, Quantum ESPRESSO's energies for each area differ from VASP's by 1.1% on average, in 82 of our bare films.", "On average over the 83 of our bare TiO2 films that had both, one-shot HSE06 differs from self-consistent HSE06 by 1.2% in the energy for each area, -0.04 eV (-0.4%) in the ionisation energy and +0.40 eV (+10.1%) in the gap.", "All these functionals put the anatase, brookite and α-PbO₂-type crystals under rutile, but calorimetry has the first two 27 and 7 meV per cation over it (Ranade et al., 2002), so comparisons of TiO2's phases are biased against rutile."], "thickness_at_the_crystal's_density_nm": 1.4, "r²SCAN+rVV10_phase": "Of the 60 bonds that its middle has as cut, it has broken 0, and it has made 0 new. As vectors they lie 0.01 Å from the crystal's. The coordination there is 5.6. So it keeps its phase.", "energies": {"about": "The film's energy over that of its crystal and the gases, for the area of its two faces, so it's their mean. The cell takes up 4 HF, as free molecules at 0 K.", "surface_energy_J_per_m2": {"r²SCAN+rVV10": -0.407, "r²SCAN": -0.525, "PBEsol": -0.494, "LDA": -0.579, "one-shot HSE06": -0.501}, "the_compound's_usual_phase": "rutile (P4₂/mnm)", "the_film's_energy_over_that_phase's_crystal_and_the_gases_meV_per_cation": {"r²SCAN+rVV10": -137.1, "r²SCAN": -162.1, "PBEsol": -157.1, "LDA": -185.4, "one-shot HSE06": -144.9}, "its_own_crystal's_part_of_that_meV_per_cation": {"r²SCAN+rVV10": -26.6, "r²SCAN": -19.5, "PBEsol": -23.0, "LDA": -28.2, "one-shot HSE06": -8.7}, "coverage": "5.75 × (HF taken up) per nm²", "energy_of_the_change_from_the_bare_film_eV": {"for": "each (HF taken up)", "r²SCAN+rVV10": -1.955, "r²SCAN": -1.842, "PBEsol": -1.65, "LDA": -1.92, "one-shot HSE06": -1.632, "methods_agree_on_the_sign": "yes"}}, "r²SCAN+rVV10_stress": {"about": "The film's stress beyond its crystal's, as the mean of its two faces. It's positive where a face would shrink, and x is along the cell's first axis.", "surface_stress_N_per_m": {"xx": -0.19, "yy": -0.17, "xy": 0.0}}, "levels_eV": {"the_top's_vacuum_over_the_bottom's": {"r²SCAN+rVV10": 0.0, "r²SCAN": 0.0, "PBEsol": 0.0, "LDA": 0.0}, "about_the_edges": "Against the vacuum beside each face. The film's own edges are its last filled and first empty levels, wherever in the film they lie. The crystal's edges are those of the bulk, placed by the mean potential at the middle layers' cations, so they leave out surface states and confinement.", "the_film's_own_edges": {"r²SCAN+rVV10": {"top": {"ionisation_energy": 8.18, "electron_affinity": 4.97}, "bottom": {"ionisation_energy": 8.18, "electron_affinity": 4.97}, "gap": 3.21}, "one-shot HSE06": {"top": {"ionisation_energy": 8.89, "electron_affinity": 4.09}, "bottom": {"ionisation_energy": 8.89, "electron_affinity": 4.09}, "gap": 4.8}}, "the_crystal's_edges": {"r²SCAN+rVV10": {"top": {"ionisation_energy": 8.09, "electron_affinity": 5.04}, "bottom": {"ionisation_energy": 8.09, "electron_affinity": 5.04}, "gap": 3.05}, "one-shot HSE06": {"top": {"ionisation_energy": 8.76, "electron_affinity": 4.17}, "bottom": {"ionisation_energy": 8.76, "electron_affinity": 4.17}, "gap": 4.59}}, "change_in_the_crystal's_ionisation_energy_from_the_bare_film_as_the_faces'_mean": {"r²SCAN+rVV10": 0.59, "one-shot HSE06": 0.6, "methods_agree_on_the_sign": "yes"}}, "r²SCAN+rVV10_structure": {"about": "Coordinations are Hoppe's effective ones, with their weighted bond lengths. An anion's charge is Bader's, with its hydrogens'. A face's anions are those down to 1.2 Å under its outer layer of cations.", "space_group_within_0.05_A": "P2_1/c", "its_cut_leaves_two_like_faces": true, "the_crystal": {"coordination": 5.6, "bond_A": 1.941, "bader_charge_e": 2.36, "anions": ["8 O on 3 cations at 1.97 Å, -1.18 e"]}, "layers_of_cations_from_the_top": {"coordination": [5.4, 5.6, 5.6, 5.4], "bond_A": [1.925, 1.941, 1.941, 1.925], "bader_charge_e": [2.38, 2.35, 2.35, 2.38]}, "spacings_between_them_A": [3.5, 3.501, 3.5], "their_changes_from_the_crystal's_percent": [0.1, 0.1, 0.0], "each_face's_anions_and_any_foreign_ones_inside": {"top": ["2 F on 1 cation at 1.79 Å, -0.64 e", "4 O on 3 cations at 1.97 Å, -1.17 e", "2 OH on 2 cations at 2.01 Å, -0.59 e"], "bottom": ["2 F on 1 cation at 1.79 Å, -0.64 e", "4 O on 3 cations at 1.97 Å, -1.17 e", "2 OH on 2 cations at 2.01 Å, -0.59 e"]}, "cell_A": [[4.885, 0.0, 0.0], [0.0, 7.126, 0.0], [0.0, 0.0, 29.0]], "fractional_positions": {"F": "0.0981 0.6157 0.7585; 0.4073 0.1158 0.7584; 0.9064 0.6450 0.2416; 0.5969 0.1449 0.2415", "H": "0.6945 0.7206 0.7461; 0.8088 0.2200 0.7460; 0.3087 0.5405 0.2539; 0.1944 0.0405 0.2539", "O": "0.9267 0.2635 0.7214; 0.5772 0.7635 0.7214; 0.0789 0.8999 0.6957; 0.4249 0.3999 0.6956; 0.9228 0.5753 0.6670; 0.5811 0.0753 0.6670; 0.4202 0.7154 0.6394; 0.0835 0.2154 0.6394; 0.9223 0.8561 0.6021; 0.5813 0.3561 0.6021; 0.0822 0.4956 0.5738; 0.4213 0.9956 0.5738; 0.5827 0.6702 0.5469; 0.9208 0.1702 0.5469; 0.0828 0.8099 0.5185; 0.4206 0.3099 0.5185; 0.5827 0.9508 0.4815; 0.9206 0.4509 0.4815; 0.0826 0.0905 0.4531; 0.4206 0.5905 0.4531; 0.5821 0.2652 0.4262; 0.9211 0.7652 0.4261; 0.0811 0.4046 0.3978; 0.4221 0.9047 0.3978; 0.5832 0.5453 0.3605; 0.9199 0.0453 0.3605; 0.0807 0.6854 0.3330; 0.4224 0.1854 0.3329; 0.9246 0.3608 0.3043; 0.5785 0.8608 0.3043; 0.0768 0.9973 0.2786; 0.4263 0.4973 0.2786", "Ti": "0.2551 0.1280 0.7024; 0.2488 0.6280 0.7024; 0.7522 0.8424 0.6597; 0.7516 0.3423 0.6596; 0.2524 0.7281 0.5816; 0.2512 0.2281 0.5816; 0.7518 0.4372 0.5391; 0.7517 0.9372 0.5391; 0.2517 0.3235 0.4609; 0.2516 0.8235 0.4609; 0.7511 0.5326 0.4183; 0.7522 0.0326 0.4183; 0.2513 0.4184 0.3403; 0.2519 0.9184 0.3403; 0.7548 0.6327 0.2975; 0.7484 0.1327 0.2975"}}, "run_times": ["a crystal's r²SCAN+rVV10 relaxation in VASP, with steps from PET-MAD (12 atoms): 394 s on 16 vCPUs (AMD EPYC).", "a search of the faces with the learned potential PET-MAD, 8 runs (48 to 56 atoms): 140 to 434 s each on 16 vCPUs (AMD EPYC, Intel Xeon).", "a film's r²SCAN+rVV10 relaxation in VASP, with steps from PET-MAD, 4 runs (48 to 56 atoms): 607 to 2,157 s each on 16 vCPUs (AMD EPYC, Intel Xeon).", "relaxations with the learned potential PET-MAD, 5 runs (48 to 56 atoms): 17 to 119 s each on 8 vCPUs (AMD EPYC, Intel Xeon).", "a film's single points in VASP, in r²SCAN+rVV10, r²SCAN, PBEsol and the LDA, with Bader's charges by critic2, 2 runs (48 to 56 atoms): 992 to 1,110 s each on 16 vCPUs (AMD EPYC).", "a film's one-shot HSE06 single point in VASP, after one in r²SCAN+rVV10, 2 runs (48 to 56 atoms): 1,323 to 1,499 s each on 16 vCPUs (AMD EPYC).", "a crystal's single points in VASP, in r²SCAN+rVV10, r²SCAN, PBEsol and the LDA, with Bader's charges by critic2, 2 runs (6 to 12 atoms): 170 to 214 s each on 8 vCPUs (AMD EPYC).", "a crystal's one-shot HSE06 single point in VASP, after one in r²SCAN+rVV10, 2 runs (12 atoms): 201 to 297 s each on 16 vCPUs (AMD EPYC, Intel Xeon).", "a crystal's single points in VASP, in r²SCAN+rVV10, r²SCAN, PBEsol and the LDA, with Bader's charges by critic2 (12 atoms): 270 s on 16 vCPUs (AMD EPYC).", "a crystal's r²SCAN+rVV10 relaxation in VASP, with steps from PET-MAD (6 atoms): 218 s on 8 vCPUs (AMD EPYC).", "a crystal's one-shot HSE06 single point in VASP, after one in r²SCAN+rVV10 (6 atoms): 351 s on 8 vCPUs (AMD EPYC).", "a molecule's r²SCAN+rVV10 relaxation in VASP, and its single points in the other functionals (2 atoms): 496 s on 16 vCPUs (AMD EPYC)."]}